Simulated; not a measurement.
{"formula": "FeRh5Zn2", "space_group": "I4/mmm", "property": "altermagnetism and spin splitting", "method": {"name": "r²SCAN", "program": "dft", "known_error": "Its classing of a given order agreed with a second analysis for all 137 antiferromagnets in our tests, so it is as sure as the calculated order and structure."}, "notes": ["The remaining notes are on the crystal's structure and ground state.", "r²SCAN puts the magnetic metals Cr, Fe and Co too low in energy beside many of their compounds, so one that has been made can seem unstable, most of all where that element is among its competing phases.", "r²SCAN can give a metal moments that are too large, or that the real one lacks, and can choose the wrong order."], "values": {"is_altermagnet": false, "largest_spin_moment_within_a_sphere_μB": 3.4}, "structure": {"cell": {"a": 3.892, "c": 14.198}, "sites": [["Fe", "2a", 0, 0, 0], ["Rh", "2b", 0, 0, 0.5], ["Rh", "8g", 0, 0.5, 0.1259], ["Zn", "4e", 0, 0, 0.2492]], "relaxed_in": "r²SCAN", "starting_structure": "a calculated one from the Alexandria database"}, "ground_state": {"method": "r²SCAN", "program": "dft", "energy_above_hull_meV_per_atom": 74, "magnetic_order": "antiferromagnetic"}, "notes_on_the_results": {"notes": ["In the calculated order, spins are parallel out to 5.50 Å, and opposed in all of the Fe–Fe pairs at 7.61 Å and in none at 7.78 Å. The real crystal's pattern can be another.", "It isn't an altermagnet, since a translation takes one spin's atoms to the other's, which makes the two spins' bands the same at every k-point. None of the orders that were searched is one."]}}